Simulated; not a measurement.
{"formula": "NaRhO2", "space_group": "R-3m", "property": "Seebeck coefficient against doping and temperature", "of": {"carriers": "electrons"}, "method": {"name": "Boltzmann equation at a constant relaxation time, on HSE06's bands with spin–orbit coupling, as our own script fitted them to its levels and r²SCAN's", "program": "The DFT code and BoltzTraP2 26.3.1", "known_error": "In our only tests with gaps over 1 eV in r²SCAN, on three oxides and TiCoSb, whose gaps reach 2.2 eV, it fell short of all 14 measured coefficients, typically by a third."}, "notes": ["BoltzTraP2 interpolated the bands from 297 k-points that symmetry leaves distinct, and misses further points near the edges by about 1 meV.", "Each mass is that of one parabolic band with as many electrons and the same conductivity or Seebeck coefficient.", "The values without an axis are for grains of all orientations side by side.", "While one sign of carrier conducts, the coefficient depends on how the relaxation time changes with energy, and not on its length. The second set of values has scattering in proportion to the density of states, which in doped crystals missed measurements by more, nearly always falling short, and sometimes had the wrong sign.", "Doping only moves the Fermi level in the static crystal's bands, which is crude at 10²¹ per cm³. Phonon drag and polarons are left out, and whether the crystal can be so doped or so heated isn't calculated.", "The remaining notes are on the crystal's structure and ground state.", "In our tests on compounds of Rh, Ir, Pd, Pt or Au with oxygen or a halogen, the gap in r²SCAN was typically 30 to 50% narrower than HSE06's, which may itself be too wide."], "caution": "Some of these results are doubtful; see the notes after them.", "values": {"net_doping_per_cm3": [1e+18, 1e+19, 1e+20, 1e+21], "seebeck_coefficient_microvolt_per_K": {"300 K": [-633, -436, -243, -87], "600 K": [-728, -529, -333, -154], "900 K": [-781, -583, -386, -197]}, "seebeck_coefficient_with_scattering_by_density_of_states_microvolt_per_K": {"300 K": [-578, -381, -192, -48], "600 K": [-668, -470, -274, -100], "900 K": [-721, -523, -326, -141]}, "seebeck_coefficient_by_axis_microvolt_per_K": {"a": {"300 K": [-633, -435, -243, -88], "600 K": [-728, -530, -333, -154], "900 K": [-782, -584, -386, -198]}, "c": {"300 K": [-634, -436, -243, -86], "600 K": [-727, -529, -332, -152], "900 K": [-779, -581, -383, -194]}}, "conductivity_over_relaxation_time_1e18_per_ohm_m_s": {"300 K": [0.032, 0.32, 3.1, 29], "600 K": [0.029, 0.29, 2.8, 26], "900 K": [0.026, 0.26, 2.5, 24]}, "conductivity_over_relaxation_time_by_axis_1e18_per_ohm_m_s": {"a": {"300 K": [0.036, 0.36, 3.5, 32], "600 K": [0.032, 0.32, 3.2, 30], "900 K": [0.029, 0.29, 2.9, 27]}, "c": {"300 K": [0.023, 0.23, 2.3, 21], "600 K": [0.021, 0.21, 2.1, 20], "900 K": [0.019, 0.19, 1.9, 18]}}, "fermi_level_above_the_conduction_band_bottom_eV": {"300 K": [-0.13, -0.06, 0.0, 0.11], "600 K": [-0.31, -0.19, -0.07, 0.09], "900 K": [-0.52, -0.34, -0.16, 0.05]}, "conductivity_mass_in_electron_masses": {"300 K": [0.89, 0.89, 0.9, 0.99], "600 K": [0.98, 0.98, 0.99, 1.1], "900 K": [1.1, 1.1, 1.1, 1.2]}, "seebeck_mass_in_electron_masses": {"300 K": [3.0, 3.0, 3.0, 3.1], "600 K": [3.1, 3.1, 3.1, 3.2], "900 K": [3.1, 3.1, 3.1, 3.1]}, "highest_power_factor_over_relaxation_time_1e10_W_per_m_K2_s": {"300 K": 24, "600 K": 63, "900 K": 93}, "doping_at_that_power_factor_per_cm3": {"300 K": 4e+20, "600 K": 1e+21, "900 K": 1e+21}, "seebeck_coefficient_at_that_power_factor_microvolt_per_K": {"300 K": -138, "600 K": -154, "900 K": -197}, "gap_of_these_bands_eV": 3.22}, "structure": {"cell": {"a": 3.116, "c": 15.318}, "sites": [["Na", "3a", 0, 0, 0], ["Rh", "3b", 0, 0, 0.5], ["O", "6c", 0, 0, 0.2337]], "relaxed_in": "r²SCAN", "starting_structure": "a measured one from the Crystallography Open Database"}, "ground_state": {"method": "r²SCAN", "program": "dft", "energy_above_hull_meV_per_atom": 0, "magnetic_order": "none"}, "notes_on_the_results": {"notes": ["The bands are r²SCAN's, corrected by a fit to HSE06's own levels at 64 k-points. Near the edges the fit misses a point that is left out of it by about 2 meV, on average.", "The bands have a gap of 3.22 eV, against a gap of 1.72 eV in r²SCAN with spin–orbit coupling.", "Within 0.3 eV of their bottom, the conduction bands have minima at a point near k = (0.27, 0, 1) (6 valleys). Here k is in the reciprocal axes of the conventional cell. Valleys with a barrier of under 15 meV between them count as one.", "The highest power factor is sought among the dopings of 10¹⁷ to 10²¹ per cm³ that give the coefficient the carriers' own sign, and leave the Fermi level within 0.5 eV of the gap. At 600 and 900 K it is still rising at one of those limits."]}, "run_times": {"this_property": ["r²SCAN+SOC single point with band energies, 5 runs (4 atoms, 256 k-points): from 5 s (bands at 26 k-points) to 17 s (bands at 150 k-points) on 4 vCPUs (AMD EPYC), summing to 55 s.", "Gaussian-process model of a hybrid's correction to the bands, 3 runs: 1 to 2 s each on 4 vCPUs (AMD EPYC), summing to 4 s.", "HSE06+SOC single point with band energies, 2 runs (4 atoms, 108 k-points, light settings): 21 s (bands at 28 k-points) and 21 s (bands at 20 k-points) on 16 vCPUs (AMD EPYC).", "BoltzTraP2, band interpolation and Boltzmann transport (4 atoms, 5 bands, 297 irreducible k-points): 12 s on 4 vCPUs (AMD EPYC).", "BoltzTraP2, band interpolation and search for valleys (4 atoms, 5 bands, 297 irreducible k-points): 6 s on 4 vCPUs (AMD EPYC).", "Together these used 16 vCPU-minutes."]}}